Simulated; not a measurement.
{"formula": "Fe2H2Br7", "space_group": "P1", "property": "relaxed structure and formation energy", "method": {"name": "r²SCAN+U+rVV10 (U = 2.5 eV on Fe)", "program": "dft", "known_error": "On molecular and organic crystals with hydrogen in our tests, none with a Hubbard U, it put 14 formation energies 0.1 eV per atom below their measured enthalpies, and made volumes 5% too small, on average. Its competing phases and elements may have used any of our builds. Put on one zero, their energies agreed within 0.13 meV per atom in nine of ten, but about one magnetic run in fifty ended in another state."}, "notes": ["A learned potential took the relaxation's first steps, and DFT finished it. No distortion of lower symmetry was looked for, except any that an order of spins or orbitals brings, so the crystal may be unstable against one.", "The hull is built from a list of measured and predicted phases of these elements, in the same method. Most of those were relaxed by a learned potential and then loosely by DFT, which in a few left the potential's cell as it was.", "The energies of the metals with a U, and of O₂, F₂ and Cl₂, each have a shift that is fitted to measured formation enthalpies.", "A label such as Fe1 counts that element's sites, in the structure's order.", "The formation energy is relative to Fe's fitted energy, H₂ molecules and solid Br₂.", "Our list of phases has no other structure of this formula, so none was compared.", "Its gap is called direct or indirect in the zone of the magnetic cell, which is twice as large as the crystal's primitive cell and folds its bands.", "In our tests on five chlorides and bromides, the gap in r²SCAN with a U was up to 1.5 eV too narrow.", "r²SCAN+U+rVV10 can choose the wrong magnetic order, or give one to a crystal that really has none.", "With a U, an order of the d orbitals can distort a crystal far more than it really does."], "caution": "Some of these results are doubtful; see the notes after them.", "structure": {"cell": {"a": 6.562, "b": 6.953, "c": 6.982, "alpha": 98.94, "beta": 100.6, "gamma": 102.76}, "sites": [["Fe", "1a", 0, 0, 0], ["Fe", "1a", 0.4421, 0.4786, 0.5058], ["H", "1a", 0.0905, 0.4377, 0.099], ["H", "1a", 0.2282, 0.0012, 0.4002], ["Br", "1a", 0.1211, 0.4397, 0.6003], ["Br", "1a", 0.3116, 0.0103, 0.8854], ["Br", "1a", 0.4133, 0.5906, 0.2001], ["Br", "1a", 0.534, 0.1656, 0.4631], ["Br", "1a", 0.713, 0.717, 0.7595], ["Br", "1a", 0.8619, 0.311, 0.0304], ["Br", "1a", 0.9935, 0.8817, 0.3231]], "relaxed_in": "r²SCAN+U+rVV10 (U = 2.5 eV on Fe)", "before_relaxation": {"source": "a calculated one from the Alexandria database", "space_group": "C2/m", "cell": {"a": 11.729, "b": 12.754, "c": 7.001, "beta": 124.35}, "sites": [["Fe", "4i", 0.2398, 0, 0.8271], ["H", "4g", 0, 0.348, 0], ["Br", "2c", 0, 0, 0.5], ["Br", "4i", 0.2645, 0, 0.1754], ["Br", "8j", 0.1667, 0.3438, 0.239]]}}, "values": {"formation_energy_eV_per_atom": -0.467, "energy_above_hull_meV_per_atom": 97, "band_gap_eV": 1.71, "gap_is_direct": false, "least_direct_gap_eV": 1.76, "density_g_per_cm3": 3.74, "volume_Å3_per_atom": 27.18, "magnetic_order": "antiferromagnetic", "kind_of_order_is_decided_in_this_method": false, "net_moment_μB_per_formula_unit": 0.0, "dimensions_of_bonding": 0, "is_polar": true, "nearest_neighbours_Å": {"H–Br": 1.51, "Fe–Br": 2.29}, "neighbours": {"Fe1": "4 Br (1 at 2.32, 2 at 2.52 and 1 at 2.53 Å) [FeBr₄ tetrahedron, angles 101 to 118°]", "Fe2": "4 Br (1 at 2.29, 2 at 2.37 and 1 at 2.38 Å) [FeBr₄ tetrahedron]", "H1 and H2": "1 Br at 1.51 to 1.53 Å, facing 1 Br at 2.01 to 2.08 Å (Br–H···Br 172 to 175°)", "Br1 and Br2": "1 Fe at 2.29 to 2.32 Å", "Br3 and Br4": "1 H at 2.01 to 2.08 Å (bonded to another atom) and 1 Fe at 2.37 Å", "Br5": "2 Fe at 2.38 and 2.53 Å (173° apart)", "Br6 and Br7": "1 H at 1.51 to 1.53 Å and 1 Fe at 2.52 Å"}, "lowest_mixture_of_other_formulas": [{"formula": "FeBr3", "space_group": "R-3", "share_of_atoms": 0.364, "formation_energy_eV_per_atom": -0.658, "structure_is_from": "the Materials Project"}, {"formula": "HBr", "space_group": "Cmc2_1", "share_of_atoms": 0.364, "formation_energy_eV_per_atom": -0.264, "structure_is_from": "the Materials Project"}, {"formula": "FeBr2", "space_group": "P-3m1", "share_of_atoms": 0.273, "formation_energy_eV_per_atom": -0.838, "structure_is_from": "the Materials Project"}], "energy_above_that_mixture_meV_per_atom": 97}, "notes_on_the_results": {"notes": ["Some of its opposed spins lie within one molecule or ion, so they may only be paired there, with no long-range order.", "The crystal's relaxation began in space group C2/m with 11 atoms in the primitive cell, and didn't keep that symmetry.", "Through its 4 Br, each Fe shares a corner with 1 Fe (Fe–Br–Fe 173°).", "The strongest bonds, judged by their lengths, form separate Fe₂H₂Br₇ groups, and the shortest contact between those is H–Br at 2.01 Å. Between atoms other than H it is Br–Br at 3.53 Å.", "The magnetic order is undecided, since the lowest states are too close to rank with confidence.", "The gap depends on the order: in r²SCAN+U+rVV10 and on the same k-points, another state, with a net moment of 1.0 μB per formula unit, has a gap that is 0.07 eV narrower.", "Occupations of the d shells' natural orbitals, out of 1 for each spin, with U = 2.5 eV on Fe: Fe1, majority 1.00 × 4, 0.99 and minority 0.99, 0.12, 0.11, 0.08, 0.04; Fe2, majority 1.00 × 5 and minority 0.28, 0.27, 0.24, 0.14, 0.13.", "The electrons with a U may settle in several states, and this is the lowest that a search found in this cell. The orbitals with a U have less symmetry than the starting structure, and the atoms were free to follow."]}, "run_times": {"relaxation_and_ground_state": ["The learned potential PET-OMat, first guess at the structure, which DFT may not use (11 atoms): 6 s on 4 vCPUs (AMD EPYC).", "r²SCAN+U+rVV10 single point, 18 runs (11 atoms): from 8 s (3×3×3 k-mesh, light settings) to 3.8 min (36 k-points, spin-polarised) on 4 vCPUs (Intel Xeon), summing to 10 min.", "r²SCAN+U+rVV10 single point, 33 runs (spin-polarised): from 4 s (11 atoms, 45 k-points, light settings) to 27 s (22 atoms, 18 k-points, light settings) on 16 vCPUs, summing to 6.8 min.", "r²SCAN+U+rVV10 search for the lowest filling of the orbitals, 3 runs (spin-polarised, light settings): from 2.5 min (22 atoms, 6 k-points) to 6.5 min (11 atoms, 8 k-points) on 4 vCPUs (Intel Xeon), summing to 14 min.", "r²SCAN+U+rVV10 relaxation, 13 runs (spin-polarised): from 11 s (11 atoms, 60 k-points, 2 steps) to 3.9 min (22 atoms, 72 k-points, 7 steps) on 16 vCPUs, summing to 12 min.", "r²SCAN+U+rVV10 single point, 2 runs (11 atoms, spin-polarised): 85 s (36 k-points) and 2.8 min (40 k-points, light settings) on 4 vCPUs (Intel Xeon).", "r²SCAN+U+rVV10 single point (11 atoms, 45 k-points, spin-polarised, light settings): 17 s on 16 vCPUs (AMD EPYC).", "r²SCAN+U+rVV10 relaxation (11 atoms, 36 k-points, spin-polarised, 11 steps): 4.7 min on 16 vCPUs (Intel Xeon).", "r²SCAN+U+rVV10 single point with band energies, 2 runs (22 atoms, 72 k-points, spin-polarised): 71 s (bands at 45 k-points) and 85 s (bands at 103 k-points) on 16 vCPUs (Intel Xeon).", "Together these used 9.0 vCPU-hours."]}}